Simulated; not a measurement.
{"material": "amorphous SiO₂/largely crystalline HfO₂ with an oxide layer of 50% Mg and 50% Th", "family": "dipole layers between amorphous silica and largely crystalline hafnia", "design": {"dopant": "Th", "codopant": "Mg", "share": 50}, "added_cations_1e14_per_cm2": {"Mg": 3.63, "Th": 3.63}, "method": "Learned potentials made this structure. NEP89 quenched the two films, and PET-MAD relaxed them, and then, with every mass set to 25 u, melted the middle of the stack at 5000 K, held it at 3200 K for 4.5 ps, cooled it to 1400 K in 9 ps and then to 100 K, and relaxed it. r²SCAN at 500 eV (PAW, Γ point, dipole correction) then relaxed it for up to 12 steps, towards 0.12 eV/Å. Atoms tagged 0 stayed where the potentials put them, and those tagged 2 moved as one body. The undoped stacks' and crystalline oxides' values were calculated beforehand in the DFT code, with the same PAW files. A threshold shift is the vacuum step of a blank, which is the same stack with a layer of HfO₂, less this stack's.", "check_against_measurements": "This method missed its check: for six elements, differences between mean shifts were 0.32 V off, where 0.25 was allowed and predicting no change gives 0.44. That supports a large change's direction, and not its size. The other quantities are unchecked. No measured shift was compared for Th.", "limits": "There is no silicon channel, gate metal or fixed charge, and the layer was put at the interface by hand. The potentials have no explicit long-range electrostatics. PET-MAD's energies favour large dipoles more than r²SCAN's do, so it probably exaggerates differences between layers. The slab's free faces can set its gap. The melt's height is fixed by an assumed volume for each oxide, which the added thickness mostly repeats.", "note": "This is one small glass. Its step scatters from glass to glass by 0.6 to 1.2 V, depending on the layer, so only the mean of many is a prediction. A state's shares are as the DFT code divides it among the atoms, and another division would give other shares.", "zero_of_the_shifts": "The blank only adds HfO₂ to HfO₂, which should shift nothing, yet its vacuum step lies 0.26 ± 0.05 V from that of the stack with no layer, for an unknown cause. So the zero of these shifts is unsure by about that much, and those from the blank were mostly more negative than the measured ones.", "threshold_shift_of_all_cells_V": {"mean": -0.279, "standard_error": 0.066, "cells": 128, "mean_from_the_stack_with_no_layer": -0.014}, "r2SCAN": {"vacuum_step_hafnia_less_silica_eV": -1.884, "slab_gap_eV": 3.912, "highest_filled_state_shares": {"O": 0.95, "Si": 0.04, "Hf": 0.0, "Mg": 0.01, "Th": 0.0}, "lowest_empty_state_shares": {"O": 0.44, "Si": 0.0, "Hf": 0.42, "Mg": 0.01, "Th": 0.13}, "threshold_shift_V": 0.313, "largest_force_left_eV_per_angstrom": 0.097, "dopants": {"Mg": {"effective_coordination_number": 3.8, "oxygen_bond_angstrom": 1.968, "share_of_its_oxygens_on_Si": 0.56, "share_of_its_oxygens_on_Hf": 0.44}, "Th": {"effective_coordination_number": 5.9, "oxygen_bond_angstrom": 2.357, "share_of_its_oxygens_on_Si": 0.32, "share_of_its_oxygens_on_Hf": 0.58}}, "Si_O_Si_bridges": 42, "oxygens_on_one_Si": 12, "O_O_bonds": 0}, "structure_from_the_learned_potentials": {"cell_angstrom": [10.5, 10.5, 29.0], "elements": "O Si Si O O Si Si O O Si O O O O O O Si Si O O O O O Si O O O O O Si O O Si Si Si O O O O O Si O Si O O Si O Si O O O O O O Si Si Si O Si O Si O O O O O Si Si Si O O O O O O O Hf O O Hf Hf O Hf O Hf O O Hf O O O Hf O O Hf O Hf O O Hf O O O O Hf O O O Hf Hf O O O Hf O Hf O Hf O O O Hf O Hf O Hf O O O Hf O O Hf O O Hf O Hf O O O Hf O O O O Mg O O O Mg O Th Th O Mg Mg Th O O O Th O O", "tags": "01110110100100100000110011110000010110001101001101000110001101001101100012212112121121211212222111121122221221122221211121122112121112212211212211111111111111111111", "positions_angstrom": [[3.617, 1.126, 7.624], [1.209, 1.864, 11.01], [8.597, 8.25, 12.844], [8.118, 9.813, 12.809], [2.63, 7.328, 5.797], [4.885, 4.401, 14.112], [3.242, 0.516, 12.756], [6.095, 4.151, 6.034], [4.834, 7.916, 11.372], [1.507, 3.139, 6.42], [9.418, 0.23, 6.251], [2.278, 8.348, 10.32], [2.141, 4.634, 6.181], [0.182, 6.115, 6.243], [5.897, 2.938, 10.471], [10.441, 2.784, 6.088], [6.279, 2.517, 6.224], [1.749, 6.162, 6.573], [7.219, 9.412, 7.103], [8.988, 1.961, 8.174], [3.085, 9.447, 12.523], [0.397, 4.976, 13.36], [2.459, 2.173, 5.523], [8.832, 9.543, 7.204], [1.326, 4.499, 17.736], [2.679, 6.84, 12.415], [9.258, 3.162, 13.39], [6.886, 4.416, 17.874], [9.32, 8.074, 6.808], [2.61, 7.685, 8.893], [4.846, 8.746, 6.564], [6.202, 2.205, 7.823], [6.778, 5.261, 7.025], [6.132, 7.041, 14.564], [9.443, 6.507, 7.179], [0.048, 1.044, 10.276], [6.709, 1.779, 12.677], [1.699, 2.822, 8.015], [9.465, 6.393, 8.811], [7.808, 2.2, 5.773], [10.014, 4.13, 12.272], [6.842, 6.366, 10.323], [3.26, 8.761, 6.34], [9.1, 5.049, 11.226], [5.09, 1.649, 5.508], [9.194, 1.832, 6.549], [2.583, 1.823, 10.122], [3.186, 8.067, 11.68], [9.324, 9.931, 8.702], [5.597, 5.806, 13.655], [3.969, 6.852, 9.206], [2.619, 8.9, 7.818], [6.53, 4.688, 8.524], [7.866, 0.922, 10.283], [5.431, 2.448, 11.943], [3.077, 2.262, 8.651], [6.088, 8.315, 7.47], [6.265, 6.781, 6.98], [8.552, 6.342, 10.343], [1.808, 1.246, 12.434], [3.602, 1.123, 5.993], [4.511, 1.052, 11.859], [8.343, 5.433, 6.68], [1.749, 6.509, 8.181], [8.796, 7.649, 11.316], [6.541, 6.358, 16.011], [5.746, 3.326, 8.902], [9.157, 0.884, 9.412], [5.414, 7.189, 10.04], [5.972, 8.356, 9.103], [3.092, 10.142, 5.49], [4.138, 3.494, 8.751], [1.437, 0.904, 17.941], [0.202, 7.968, 21.486], [0.251, 9.719, 23.441], [1.372, 7.948, 17.848], [1.617, 9.718, 21.966], [3.984, 0.673, 17.437], [9.171, 8.204, 17.558], [6.866, 2.711, 21.985], [0.029, 7.894, 19.37], [5.454, 0.966, 21.496], [7.86, 2.522, 18.106], [6.641, 0.889, 17.975], [9.458, 4.462, 23.077], [4.041, 9.696, 19.627], [8.31, 9.715, 23.506], [0.201, 4.588, 19.433], [1.644, 2.667, 15.977], [7.977, 4.461, 21.698], [6.352, 0.155, 15.343], [6.866, 6.212, 21.984], [3.052, 9.716, 23.5], [8.312, 6.215, 23.506], [1.617, 2.717, 21.963], [6.586, 9.729, 19.907], [5.204, 7.961, 19.339], [4.092, 8.34, 17.454], [7.447, 7.533, 13.756], [6.869, 9.713, 21.98], [1.326, 9.684, 19.814], [4.161, 6.215, 19.113], [5.496, 2.711, 23.457], [5.45, 4.461, 21.498], [1.616, 6.218, 21.966], [2.732, 7.968, 21.682], [8.989, 5.497, 16.417], [7.98, 7.963, 21.693], [9.456, 7.964, 23.076], [5.281, 4.42, 19.26], [6.615, 6.234, 19.728], [5.452, 7.957, 21.498], [8.31, 2.711, 23.51], [9.458, 0.964, 23.075], [5.496, 6.21, 23.457], [2.593, 9.662, 18.129], [0.2, 4.466, 21.485], [5.161, 0.92, 19.366], [9.422, 2.951, 19.252], [6.67, 8.152, 17.946], [0.253, 2.717, 23.442], [2.553, 2.725, 17.907], [6.593, 2.706, 19.816], [4.199, 4.465, 23.078], [5.495, 9.714, 23.447], [4.552, 9.958, 15.684], [1.296, 6.258, 19.911], [2.734, 0.965, 21.68], [9.355, 6.123, 19.147], [4.199, 7.964, 23.078], [4.018, 4.185, 17.56], [3.511, 4.918, 14.849], [0.033, 0.955, 19.373], [2.73, 4.47, 21.682], [0.252, 6.215, 23.443], [7.919, 9.747, 18.366], [0.205, 0.971, 21.484], [4.2, 0.964, 23.077], [3.482, 0.679, 14.362], [1.395, 2.754, 19.744], [7.983, 0.964, 21.69], [7.768, 6.431, 17.844], [3.053, 2.716, 23.493], [3.053, 6.218, 23.498], [5.907, 3.489, 14.937], [8.452, 2.867, 16.144], [6.879, 0.087, 11.556], [5.005, 8.188, 14.839], [2.219, 9.569, 15.981], [9.35, 9.636, 19.744], [7.214, 4.476, 15.845], [9.137, 0.838, 17.889], [3.092, 6.168, 16.978], [0.013, 4.172, 15.522], [9.966, 8.06, 13.674], [1.568, 0.851, 15.284], [2.106, 5.774, 13.751], [0.192, 8.466, 15.666], [0.586, 3.314, 11.351], [10.144, 0.166, 15.106], [1.301, 6.331, 15.525], [8.085, 1.228, 14.4], [4.57, 3.571, 12.711], [4.064, 2.609, 19.415]]}, "structure_after_r2SCAN": {"cell_angstrom": [10.5, 10.5, 29.0], "elements": "O Si Si O O Si Si O O Si O O O O O O Si Si O O O O O Si O O O O O Si O O Si Si Si O O O O O Si O Si O O Si O Si O O O O O O Si Si Si O Si O Si O O O O O Si Si Si O O O O O O O Hf O O Hf Hf O Hf O Hf O O Hf O O O Hf O O Hf O Hf O O Hf O O O O Hf O O O Hf Hf O O O Hf O Hf O Hf O O O Hf O Hf O Hf O O O Hf O O Hf O O Hf O Hf O O O Hf O O O O Mg O O O Mg O Th Th O Mg Mg Th O O O Th O O", "tags": "01110110100100100000110011110000010110001101001101000110001101001101100012212112121121211212222111121122221221122221211121122112121112212211212211111111111111111111", "positions_angstrom": [[3.617, 1.126, 7.624], [1.183, 1.865, 10.977], [8.534, 8.259, 12.669], [8.012, 9.802, 12.654], [2.63, 7.328, 5.797], [4.754, 4.406, 13.965], [3.285, 0.529, 12.627], [6.095, 4.151, 6.034], [4.854, 8.048, 11.324], [1.507, 3.139, 6.42], [9.418, 0.23, 6.251], [2.261, 8.386, 10.29], [2.141, 4.634, 6.181], [0.182, 6.115, 6.243], [5.932, 2.979, 10.464], [10.441, 2.784, 6.088], [6.279, 2.517, 6.224], [1.749, 6.162, 6.573], [7.219, 9.412, 7.103], [8.988, 1.961, 8.174], [3.008, 9.468, 12.479], [0.304, 5.045, 13.188], [2.459, 2.173, 5.523], [8.832, 9.543, 7.204], [1.246, 4.59, 17.444], [2.797, 6.788, 12.272], [9.269, 3.121, 13.206], [6.832, 4.525, 17.626], [9.32, 8.074, 6.808], [2.61, 7.685, 8.893], [4.846, 8.746, 6.564], [6.202, 2.205, 7.823], [6.778, 5.261, 7.025], [6.041, 7.046, 14.31], [9.443, 6.507, 7.179], [-0.046, 1.049, 10.358], [6.631, 1.754, 12.657], [1.699, 2.822, 8.015], [9.465, 6.393, 8.811], [7.808, 2.2, 5.773], [9.984, 4.129, 12.114], [6.794, 6.346, 10.311], [3.26, 8.761, 6.34], [9.029, 5.011, 11.11], [5.09, 1.649, 5.508], [9.194, 1.832, 6.549], [2.546, 1.767, 10.09], [3.203, 8.121, 11.614], [9.324, 9.931, 8.702], [5.526, 5.765, 13.445], [3.969, 6.852, 9.206], [2.619, 8.9, 7.818], [6.53, 4.688, 8.524], [7.761, 0.89, 10.216], [5.398, 2.431, 11.878], [3.077, 2.262, 8.651], [6.088, 8.315, 7.47], [6.265, 6.781, 6.98], [8.507, 6.328, 10.261], [1.828, 1.292, 12.422], [3.602, 1.123, 5.993], [4.532, 0.995, 11.658], [8.343, 5.433, 6.68], [1.749, 6.509, 8.181], [8.771, 7.661, 11.163], [6.413, 6.418, 15.787], [5.746, 3.326, 8.902], [9.1, 0.875, 9.415], [5.4, 7.203, 10.038], [5.972, 8.356, 9.103], [3.092, 10.142, 5.49], [4.138, 3.494, 8.751], [1.394, 1.028, 17.717], [0.123, 8.092, 21.208], [0.172, 9.843, 23.163], [1.342, 8.073, 17.601], [1.537, 9.841, 21.688], [3.958, 0.783, 17.21], [9.135, 8.315, 17.289], [6.786, 2.834, 21.707], [-0.036, 8.018, 19.091], [5.375, 1.089, 21.218], [7.8, 2.649, 17.852], [6.587, 1.041, 17.741], [9.378, 4.585, 22.799], [3.97, 9.803, 19.38], [8.23, 9.839, 23.228], [0.142, 4.71, 19.161], [1.6, 2.72, 15.72], [7.898, 4.584, 21.42], [6.504, -0.018, 15.332], [6.786, 6.335, 21.706], [2.973, 9.839, 23.223], [8.232, 6.339, 23.228], [1.537, 2.84, 21.686], [6.528, 9.844, 19.618], [5.166, 8.094, 19.073], [4.078, 8.494, 17.168], [7.389, 7.478, 13.53], [6.789, 9.836, 21.702], [1.252, 9.799, 19.546], [4.118, 6.361, 18.836], [5.416, 2.835, 23.179], [5.371, 4.584, 21.22], [1.536, 6.341, 21.688], [2.652, 8.092, 21.404], [8.907, 5.601, 16.139], [7.901, 8.086, 21.415], [9.376, 8.087, 22.798], [5.218, 4.537, 18.997], [6.559, 6.351, 19.47], [5.372, 8.08, 21.22], [8.231, 2.834, 23.232], [9.378, 1.088, 22.797], [5.417, 6.333, 23.179], [2.538, 9.803, 17.873], [0.121, 4.59, 21.207], [5.092, 1.039, 19.097], [9.37, 3.063, 18.986], [6.628, 8.253, 17.674], [0.173, 2.84, 23.164], [2.503, 2.846, 17.638], [6.527, 2.843, 19.56], [4.119, 4.588, 22.801], [5.416, 9.837, 23.17], [4.625, 9.958, 15.524], [1.234, 6.372, 19.631], [2.655, 1.089, 21.402], [9.301, 6.233, 18.868], [4.12, 8.088, 22.801], [3.948, 4.325, 17.328], [3.388, 4.983, 14.654], [-0.042, 1.073, 19.097], [2.65, 4.593, 21.404], [0.172, 6.339, 23.165], [7.848, 9.872, 18.049], [0.126, 1.094, 21.206], [4.121, 1.087, 22.799], [3.658, 0.742, 14.191], [1.338, 2.891, 19.48], [7.903, 1.087, 21.412], [7.708, 6.531, 17.569], [2.974, 2.84, 23.215], [2.974, 6.342, 23.22], [5.723, 3.536, 14.876], [8.402, 2.968, 15.891], [6.686, 0.036, 11.43], [4.93, 8.213, 14.541], [2.174, 9.694, 15.733], [9.272, 9.761, 19.446], [7.132, 4.55, 15.584], [9.088, 0.962, 17.595], [3.062, 6.31, 16.719], [-0.062, 4.226, 15.333], [9.913, 8.095, 13.475], [1.58, 0.945, 14.927], [2.0, 5.838, 13.552], [0.174, 8.548, 15.438], [0.629, 3.359, 11.242], [10.151, 0.244, 14.819], [1.263, 6.469, 15.308], [8.144, 1.178, 14.223], [4.442, 3.501, 12.61], [4.0, 2.727, 19.162]]}, "run_times": ["melt and quench of 2 cells with the learned potential PET-MAD, 64 runs (164 atoms): 2,047 to 6,307 s each on 4 vCPUs (AMD EPYC, Intel Xeon).", "r²SCAN relaxation, 128 runs (164 atoms): 174 to 1,179 s each on 16 vCPUs (AMD EPYC, Intel Xeon).", "HSE06 single point, 4 runs (164 atoms): 700 to 747 s each on 16 vCPUs (AMD EPYC)."]}